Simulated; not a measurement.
{"formula": "Ta2V3Mo", "space_group": "R-3m", "property": "optical response and colour of a metal", "method": {"name": "r²SCAN", "program": "dft", "known_error": "In our tests on 21 metals, its reflectance near 633 nm missed the measured one by 4 percentage points in the median, but by 19 to 28 in copper, TiN and AuAl₂, and in an earlier test by 38 in VN."}, "notes": ["The spectrum is that of independent particles, without local fields or spin–orbit coupling. The free electrons' damping isn't calculated, but taken as 0.1 eV. The transitions between bands are smeared by 0.1 eV, and their lifetimes, which would smooth peaks and dips, are left out.", "A reflectance is a flat surface's at normal incidence, and the colour is that of its mirror reflection in daylight. They and ε are means over polarisations. The film is free-standing and has that mean ε, and the sunlight is AM1.5G. The sphere is far smaller than the wavelength, and a value for a range is a mean over photon energy.", "The lowest plasmon is taken as the first energy at which ε₁ rises through zero with an ε₂ under 2, or under 5 if that zero is sharp. The strongest peak of energy loss can lie far higher. Over 8 eV ε₁ often grazes zero, so the plasmon can be many eV wide, and another zero could have counted. Its energy hasn't been tested against measurement."], "values": {"unscreened_plasma_energy_of_free_electrons_eV": 3.36, "least_unscreened_plasma_energy_over_polarisations_eV": 3.11, "polarisation_of_plasmon_and_onset": "along c", "lowest_plasmon_eV": 21.22, "interband_onset_eV": null, "reflectance_percent": {"450 nm": 64, "550 nm": 60, "633 nm": 62, "650 nm": 62}, "permittivity_at_633_nm": {"ε1": 5.9, "ε2": 39}, "interband_ε2": {"0.5 eV": 48, "0.75 eV": 37, "1 eV": 36, "1.25 eV": 37, "1.5 eV": 42, "2 eV": 38, "3 eV": 20, "5 eV": 17}, "colour_CIELAB": {"L*": 83, "a*": 1, "b*": -2, "C*": 2}, "sunlight_absorbed_by_an_opaque_piece_percent": 39, "daylight_through_a_10_nm_film_percent": 11, "width_of_hyperbolic_range_eV": 0.0, "absorption_of_a_small_sphere_in_water_um2_per_um3": {"400 to 700 nm": 8.6, "700 to 1350 nm": 2.6}, "mean_interband_ε2_from_800_to_2500_nm": 38}, "structure": {"cell": {"a": 5.098, "c": 12.331}, "sites": [["Ta", "6c", 0, 0, 0.3756], ["V", "9d", 0.5, 0, 0.5], ["Mo", "3a", 0, 0, 0]], "relaxed_in": "r²SCAN", "starting_structure": "a calculated one from the Alexandria database"}, "ground_state": {"method": "r²SCAN", "program": "dft", "energy_above_hull_meV_per_atom": 0, "magnetic_order": "none"}, "notes_on_the_results": {"notes": ["The free electrons' plasma energy is 3.36 eV (3.1 across c and 3.8 along c). The plasmon is given for light polarised along c, where the crystal conducts best. That polarisation's ε₁ first rises through zero at 0.59 eV, but with an ε₂ of 49 that is too damped to count as a plasmon. The lowest zero that is sharp, or has little loss, is the plasmon at 21.22 eV.", "Up to 8 eV, the mean ε₂ of the transitions between bands has local peaks of 43 at 1.7 eV and 19 at 5.2 eV. For light polarised along c, the ε₂ of the transitions between bands is already over 1 at 0.3 eV, the lowest energy that is looked at, so no onset is given. A clear window, in which it stays under 1 just above the plasmon, is looked for only where the plasmon lies under 5 eV.", "The absorption of a small sphere of it in water has no strong, clear peak between 0.5 and 5 eV, but rises to 32 μm² per μm³ by 5 eV. The sphere's plasmon needs ε₁ near −3.5 and a small ε₂.", "From 0.37 eV to 0.59 eV, ε₁ is negative for one polarisation and positive for another, and that is the widest of several such stretches. But to count as hyperbolic it has to be larger in size than ε₂ in both, and no such range is 0.05 eV wide. Within that stretch it comes nearest at 0.52 eV, where ε is 5.9 + 54i across c and −7.1 + 55i along c."]}, "run_times": {"this_property": ["r²SCAN single point with independent-particle optics (6 atoms, 9×9×9 k-mesh, 59 empty bands, k·p interpolation between the k-points): 7.7 min on 4 vCPUs (AMD EPYC)."]}}